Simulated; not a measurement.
{"property": "core-level binding energies and their shifts (XPS)", "surface": "TiN(111), with a full layer of O in the places of the next N, and H on one O in three", "species": "RuO4 (ruthenium tetroxide), adsorbed whole. 2 of its O are each bonded to 1 Ti of the surface; 1 of its O is bonded to 2 Ti of the surface. Within the slab 6 Ti–N bonds opened.", "structure_from": "r²SCAN+rVV10 in our DFT code relaxed it, after a search with a learned potential. It's the lowest structure found in which the adsorbate stays whole, and its reactions, which may lead lower, weren't searched for. In that functional it lies at -4.02 eV from the clean slab and the free adsorbate.", "series": ["Core levels after adsorption of compounds of Ru on TiN(111), with a full layer of O in the places of the next N, and H on one O in three, changing the ligands", "Core levels after adsorption of RuO4 on the metals, nitrides and oxides that meet in selective deposition, changing the surface", "Core levels after adsorption of RuO4 on TiN(111), changing how the surface is ended"], "slab": "The slab was cut from the bulk crystal, with 7 atomic layers, of which 4 are Ti. The lowest 3 are held at the bulk's places. A held layer of O covers its back. Here its cell has 48 Ti, 36 N, 28 O, 4 H and Ru in all, on 0.93 nm², which makes 1.08 of the added species per nm². The full, ordered layer is an idealised ending.", "definition": "A binding energy is the energy that takes one electron out of that atom's core shell, with the other electrons relaxed and the nuclei held, as in the main line of an X-ray photoelectron spectrum (XPS). It counts from the Fermi level. For a shift from a gas, the clean face's work function is added. A shift is this line less the other, so that a positive one is a higher binding energy. Its initial-state part is the change in the depth of the shell's Kohn–Sham level without a hole, and its final-state part is the rest, which is negative where the hole is better screened. Satellites, multiplets and vibrations are left out.", "method": "Plane-wave PAW DFT in VASP 6.6.1, in r²SCAN, RPBE and PBEsol, all on that one structure, with a cutoff of 450 eV, real-space projectors, Gaussian smearing of 0.15 eV, a shifted 3×3 mesh, and the Coulomb kernel cut off across the vacuum. The PAW files are Ti_sv, N_GW, O, H and Ru. Each energy is the difference of two self-consistent total energies, with and without the hole (ΔSCF). The hole is spherical and has no spin, and the rest of the core is frozen. The runs have no spin. The electron goes to the Fermi level. Our own classical correction, for a charge and its mirror image with the calculated dipole, takes out the repulsion of the hole's periodic images. Charges are Bader's, from critic2, and count the hole's own. They're only a rough guide to a shift, since a hole makes its atom's basin swell, and the border between two atoms of one element moves easily. So a species' gain of Bader electrons overstates what the hole draws from the slab, most of all where its atom is bonded to the surface. A bond here is a distance within about 0.4 Å of the sum of two covalent radii.", "scale": "The calculation gives only differences, so each functional is made to match one measured line of each element, which no shift depends on: Ru 3d5/2 at 280 eV from the Fermi level in ruthenium (as given by the X-Ray Data Booklet); O 1s at 539.9 eV in H2O gas (as given by Ozaki et al., 2016); Ti 2p3/2 at 453.8 eV from the Fermi level in titanium (as given by the X-Ray Data Booklet); N 1s at 405.52 eV in NH3 gas (as given by Jana and Herbert, 2023).", "known_errors": "Our lab check was on faces of metals, clean and with atoms or small molecules. r²SCAN missed 19 measured shifts of the substrate's own top atoms by 0.07 eV on average, or 20% of their mean size (RPBE by 0.06 eV and PBEsol by 0.06 eV), and by 0.1 at most, and had the right sign in 15 of the 15 of 0.2 eV or more. It missed 34 binding energies by 0.20 eV on average, or 0.05% (RPBE by 0.26 eV and PBEsol by 0.27 eV), and by 0.7 at most. In a change of those from one species or surface to another it missed by 0.29 eV, or 23% of the changes' mean size. That met our own marks. It had no case like this one, with such a species on this sort of substrate, so these values' errors may be larger. A transition metal's own line in a compound is less sure: r²SCAN missed 6 measured shifts of Ti, Cr, Fe and Co between gases by 0.45 eV on average, or 18% (HSE06 by 0.30 eV). The scale of Ru and Ti is set in a metallic crystal, and carries over to other materials less well. On such scales r²SCAN's binding energies of gases were off from measurements by -0.1 to +0.1 eV for Sn, -1.2 to -0.3 eV for Ti, -1.1 to -0.3 eV for Cr, +0.3 to +0.4 eV for Fe and +0.2 to +0.9 eV for Co (at most 0.3%), and no other element was tested. A distance between such a line and another element's has that error too, and shifts between like compounds should be surer. On the molecules by which we chose the PAW files, r²SCAN's shifts differed on average from those of all-electron PySCF, whose whole core relaxes, by 0.34 eV for Ru (5%; 3 molecules; 0.07 eV in the final-state part alone), 0.03 eV for O (2%; 8 molecules; 0.05 eV in the final-state part alone), 0.09 eV for Ti (3%; 3 molecules; 0.10 eV in the final-state part alone) and 0.04 eV for N (1%; 8 molecules; 0.02 eV in the final-state part alone). In tests on Al, Cu or Ru, a line moved by 0.02 eV on average and 0.07 at most with the holes twice as far apart, at the same coverage (6 holes, in PBEsol); by 0.01 eV on average and 0.02 at most with a finer k-mesh (6 holes, in PBEsol); by 0.04 eV on average and 0.14 at most with a cutoff of 600 eV and exact projectors (6 holes, in r²SCAN). At the top of a tall species the holes' distance moved one by 0.11 eV. No thicker slab of a metal was tested. No shift of a surface species from a free molecule was checked against measurements, and such a one also has the error of the face's vacuum level. The lines are for this coverage, and include the field of the species in the other cells. In three PBEsol tests outside metals, a quarter of the coverage moved a line by 0.14 to 0.37 eV, or 14 to 27% of the species' change to the vacuum level. A line also depends on its structure: bonds 0.02 Å shorter moved one molecule's Hf 4f by 0.22 eV.", "doubts_on_the_structure": ["It counts as whole, but has 1 Ru–O bond stretched by over 18%, and so has gone part of the way to a reaction."], "substrate": {"about": "Its own lines are of a hole in a supercell of 128 atoms of the bulk crystal, at the slab's calculated lattice. The scales' crystals have lattices of their own, so even a pure metal's line can differ a little from the one that sets its scale.", "binding_energy_eV": {"Ti 2p3/2": {"r²SCAN": 454.73, "RPBE": 454.75, "PBEsol": 454.76}, "N 1s": {"r²SCAN": 397.22, "RPBE": 397.22, "PBEsol": 397.43}}, "clean_face's_work_function_eV": {"r²SCAN": 3.48, "RPBE": 3.35, "PBEsol": 3.56}, "work_function_with_the_species_in_r²SCAN_eV": 4.97}, "lines": [{"line": "Ru 3d5/2", "atom": "Ru1", "which_is": "Ru in RuO4, bonded to 4 O", "atoms_like_it_with_itself": 1, "bond_lengths_ang": {"O": [1.64, 1.96, 1.97, 2.01]}, "height_over_the_clean_face's_outermost_heavy_atom_ang": 3.4, "binding_energy_eV": {"r²SCAN": 281.82, "RPBE": 281.53, "PBEsol": 281.45}, "shifts": [{"from": "free RuO4's Ru bonded to 4 O", "eV": {"r²SCAN": -10.35, "RPBE": -10.0, "PBEsol": -9.84}, "initial-state_part_in_r²SCAN_eV": -6.43, "final-state_part_in_r²SCAN_eV": -3.92}], "in_r²SCAN": {"bader_charge_without_and_with_the_hole_e": [1.5, 1.14], "species'_gain_of_bader_electrons_with_the_hole": 1.04, "correction_for_the_hole's_images_already_included_eV": 0.0}}, {"line": "O 1s", "atom": "O2", "which_is": "O in RuO4, bonded to Ru, and to 2 Ti of the surface", "atoms_like_it_with_itself": 1, "bond_lengths_ang": {"Ru": [2.01], "surface Ti": [1.96, 1.97]}, "height_over_the_clean_face's_outermost_heavy_atom_ang": 1.9, "binding_energy_eV": {"r²SCAN": 530.22, "RPBE": 530.16, "PBEsol": 530.35}, "shifts": [{"from": "free RuO4's O bonded to Ru", "eV": {"r²SCAN": -5.61, "RPBE": -5.64, "PBEsol": -5.5}, "initial-state_part_in_r²SCAN_eV": -3.08, "final-state_part_in_r²SCAN_eV": -2.53}], "in_r²SCAN": {"bader_charge_without_and_with_the_hole_e": [-1.07, -0.74], "species'_gain_of_bader_electrons_with_the_hole": 0.77, "correction_for_the_hole's_images_already_included_eV": 0.0}}, {"line": "O 1s", "atom": "O3", "which_is": "O in RuO4, bonded to Ru, and to Ti of the surface", "atoms_like_it_with_itself": 2, "bond_lengths_ang": {"Ru": [1.96], "surface Ti": [1.78]}, "height_over_the_clean_face's_outermost_heavy_atom_ang": 2.5, "binding_energy_eV": {"r²SCAN": 529.98, "RPBE": 529.95, "PBEsol": 530.11}, "shifts": [{"from": "free RuO4's O bonded to Ru", "eV": {"r²SCAN": -5.86, "RPBE": -5.85, "PBEsol": -5.75}, "initial-state_part_in_r²SCAN_eV": -3.2, "final-state_part_in_r²SCAN_eV": -2.66}], "in_r²SCAN": {"bader_charge_without_and_with_the_hole_e": [-0.96, -0.66], "species'_gain_of_bader_electrons_with_the_hole": 0.82, "range_of_the_like_atoms'_initial-state_shifts_from_this_one_eV": [0.0, 0.2], "correction_for_the_hole's_images_already_included_eV": -0.01}}, {"line": "O 1s", "atom": "O4", "which_is": "O in RuO4, bonded to Ru", "atoms_like_it_with_itself": 1, "bond_lengths_ang": {"Ru": [1.64]}, "height_over_the_clean_face's_outermost_heavy_atom_ang": 5.0, "doubt": "The hole draws much of an electron from the slab, although it lies over 4 Å above the surface. That state may be weak in a spectrum, whose main line would then lie higher.", "binding_energy_eV": {"r²SCAN": 530.2, "RPBE": 530.24, "PBEsol": 530.38}, "shifts": [{"from": "free RuO4's O bonded to Ru", "eV": {"r²SCAN": -5.64, "RPBE": -5.56, "PBEsol": -5.48}, "initial-state_part_in_r²SCAN_eV": -2.25, "final-state_part_in_r²SCAN_eV": -3.39}], "in_r²SCAN": {"bader_charge_without_and_with_the_hole_e": [-0.62, -0.51], "species'_gain_of_bader_electrons_with_the_hole": 0.95, "correction_for_the_hole's_images_already_included_eV": -0.01}}, {"line": "Ti 2p3/2", "atom": "Ti5", "which_is": "surface Ti bonded to 3 O, and to 2 O of the species", "atoms_like_it_with_itself": 2, "bond_lengths_ang": {"O": [1.88, 1.89, 2.19], "species O": [1.77, 1.97]}, "height_over_the_clean_face's_outermost_heavy_atom_ang": 0.9, "binding_energy_eV": {"r²SCAN": 455.84, "RPBE": 455.71, "PBEsol": 455.67}, "shifts": [{"from": "the substrate's own line", "eV": {"r²SCAN": 1.12, "RPBE": 0.96, "PBEsol": 0.91}, "initial-state_part_in_r²SCAN_eV": 1.0, "final-state_part_in_r²SCAN_eV": 0.12}], "in_r²SCAN": {"bader_charge_without_and_with_the_hole_e": [2.19, 1.83], "range_of_the_like_atoms'_initial-state_shifts_from_this_one_eV": [0.0, 0.09], "correction_for_the_hole's_images_already_included_eV": 0.0}}], "agreement_of_the_functionals": {"shifts_whose_sign_they_agree_on": 5, "shifts_whose_sign_they_disagree_on": 0, "their_mean_span": "0.23 eV, or 4% of the shifts' mean size"}, "clean_face's_top_atoms'_binding_energies_in_r²SCAN_eV": ["O bonded to H and 3 Ti, 0.0 Å deep: 532.67", "Ti bonded to 3 O and 3 N, 1.1 Å deep: 455.04", "O bonded to 3 Ti, 0.1 Å deep: 530.14", "Ti bonded to 6 N, 3.6 Å deep: 454.60"], "structure": {"about": "In Å, with z along the outward normal. The atoms with lines are numbered, and the rest of the species and the slab's nearest atoms follow.", "cell_ang": [[10.347, 0.0, 0.0], [-5.174, 8.961, 0.0], [0.0, 0.0, 25.0]], "atoms": ["Ru1 0.00 0.00 0.00", "O2 -0.85 1.05 -1.49", "O3 1.47 0.92 -0.90", "O4 0.03 -0.10 1.64", "Ti5 -1.48 -0.53 -2.49", "O -1.02 -1.36 -1.00", "Ti 0.81 1.24 -2.53", "O 0.20 -0.37 -3.33", "O -2.53 -1.79 -3.41", "O -2.56 1.19 -3.32", "H -2.69 1.74 -2.53", "H 3.33 1.17 -2.48", "H 0.11 -3.23 -2.45", "O 2.78 1.23 -3.28", "O 0.14 2.77 -3.41", "O 0.12 -3.27 -3.41", "Ti -1.67 -3.22 -4.56", "Ti 1.00 -1.70 -4.62", "Ti -1.50 2.65 -4.62", "Ti -4.14 -1.67 -4.57", "N -0.72 -1.81 -5.75"]}, "run_times": ["the ground state of a slab in VASP, in PBEsol and then RPBE and then r²SCAN (117 atoms): 5,282 s on 16 vCPUs (AMD EPYC).", "a core hole of a slab in VASP, in PBEsol and then RPBE and then r²SCAN, 5 runs (117 atoms): 5,294 to 8,756 s each on 16 vCPUs (AMD EPYC)."]}